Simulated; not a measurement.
{"formula": "Zr2MoFe3", "space_group": "R-3m", "property": "relaxed structure and formation energy", "method": {"name": "r²SCAN", "program": "dft", "known_error": "On magnetic metals in our tests, it missed measured formation enthalpies by 0.08 eV per atom and volumes by 2% on average. Its competing phases and elements may have used any of our builds. Put on one zero, their energies agreed within 0.13 meV per atom in nine of ten, but about one magnetic run in fifty ended in another state."}, "notes": ["A learned potential took the relaxation's first steps, and DFT finished it. No distortion of lower symmetry was looked for, except any that an order of spins or orbitals brings, so the crystal may be unstable against one.", "The hull is built from a list of measured and predicted phases of these elements, in the same method. Most of those were relaxed by a learned potential and then loosely by DFT, which in a few left the potential's cell as it was.", "In our tests the cohesive energies of 22 transition metals missed by 0.4 eV per atom on average, and a compound carries its elements' errors in proportion.", "The states at the Fermi level are averaged over about 0.1 eV.", "The formation energy is relative to ω-Zr (lower in r²SCAN than its usual form), bcc Mo and ferromagnetic bcc Fe.", "Our list of phases has no other structure of this formula, so none was compared.", "r²SCAN puts the magnetic metals Cr, Fe and Co too low in energy beside many of their compounds, so one that has been made can seem unstable, most of all where that element is among its competing phases. In our tests, the formation energies of CoSb, Co₂P, Zr₂Co, HfCo₂, FeGe, FeSi and Cr₃Si lay about 0.1 to 0.2 eV per atom above measured ones, but those of Pt's alloys with Cr or Fe (CrPt₃, FePt, FePt₃ and Fe₃Pt) lay about as far below.", "r²SCAN can give a metal moments that are too large, or that the real one lacks, and can choose the wrong order."], "values": {"formation_energy_eV_per_atom": -0.118, "energy_above_hull_meV_per_atom": 64, "cohesive_energy_eV_per_atom": 5.29, "band_gap_eV": 0.0, "states_at_fermi_level_per_eV_per_atom": 0.76, "unenhanced_sommerfeld_coefficient_mJ_per_K2_per_mol_of_atoms": 1.79, "density_g_per_cm3": 7.87, "volume_Å3_per_atom": 15.68, "magnetic_order": "antiferromagnetic", "kind_of_order_is_decided_in_this_method": true, "net_moment_μB_per_formula_unit": 0.0, "dimensions_of_bonding": 3, "is_polar": false, "nearest_neighbours_Å": {"Fe–Fe": 2.55, "Mo–Fe": 2.56, "Zr–Fe": 2.99}, "neighbours": {"Zr": "9 Fe (6 at 2.99 and 3 at 3.01 Å), 3 Mo at 2.99 Å and 4 Zr (1 at 3.12 and 3 at 3.13 Å)", "Mo": "6 Fe at 2.56 Å and 6 Zr at 2.99 Å [icosahedron]", "Fe": "4 Fe at 2.55 Å, 2 Mo at 2.56 Å and 6 Zr (4 at 2.99 and 2 at 3.01 Å) [icosahedron]"}, "lowest_mixture_of_other_formulas": [{"formula": "ZrFe2", "space_group": "Fd-3m", "share_of_atoms": 0.75, "formation_energy_eV_per_atom": -0.199, "structure_is_from": "the Materials Project"}, {"formula": "ZrMo2", "space_group": "Fd-3m", "share_of_atoms": 0.25, "formation_energy_eV_per_atom": -0.13, "structure_is_from": "the Materials Project"}], "energy_above_that_mixture_meV_per_atom": 64}, "structure": {"cell": {"a": 5.092, "c": 12.572}, "sites": [["Zr", "6c", 0, 0, 0.3759], ["Mo", "3a", 0, 0, 0], ["Fe", "9d", 0.5, 0, 0.5]], "relaxed_in": "r²SCAN", "before_relaxation": {"source": "a calculated one from the Alexandria database", "space_group": "R-3m", "cell": {"a": 5.14, "c": 11.948}, "sites": [["Zr", "6c", 0, 0, 0.3743], ["Mo", "3a", 0, 0, 0], ["Fe", "9d", 0.5, 0, 0.5]]}}, "run_times": {"relaxation_and_ground_state": ["The learned potential PET-OMat, first guess at the structure, which DFT may not use (6 atoms): 9 s on 4 vCPUs (AMD EPYC).", "r²SCAN single point, 2 runs (6 atoms, spin-polarised): 11 s (98 k-points) and 11 s (7×7×7 k-mesh, light settings) on 4 vCPUs (AMD EPYC).", "r²SCAN relaxation, 4 runs (spin-polarised): from 9 s (6 atoms, 432 k-points, 4 steps) to 40 s (6 atoms, 432 k-points, 11 steps) on 16 vCPUs (AMD EPYC), summing to 80 s.", "r²SCAN single point, 8 runs: from 5 s (6 atoms, 7×7×7 k-mesh, light settings) to 22 s (6 atoms, 1,024 k-points, spin-polarised) on 4 vCPUs, summing to 1.8 min.", "r²SCAN single point, 6 runs (12 atoms, spin-polarised): from 14 s (216 k-points, light settings) to 27 s (196 k-points, light settings) on 16 vCPUs (AMD EPYC), summing to 1.9 min.", "r²SCAN single point with band energies (12 atoms, 500 k-points, bands at 150 k-points, spin-polarised): 34 s on 16 vCPUs (Intel Xeon).", "Together these used 70 vCPU-minutes."]}}